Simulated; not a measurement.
{"formula": "Cd7(HPO4)2(PO4)2(SeO3)2", "space_group": "P2_1/c", "property": "relaxed structure and formation energy", "method": {"name": "r²SCAN", "program": "dft", "known_error": "On oxides and halides in our tests, it missed measured formation enthalpies by 0.07 eV per atom and volumes by 1% on average. Its competing phases and elements may have used any of our builds. Put on one zero, their energies agreed within 0.13 meV per atom in nine of ten, but about one magnetic run in fifty ended in another state."}, "notes": ["The hull is built from a list of measured and predicted phases of these elements, in the same method. Most of those were relaxed by a learned potential and then loosely by DFT, which in a few left the potential's cell as it was.", "A label such as Cd1 counts that element's sites, in the structure's order.", "Our list of phases has no other structure of this formula, so none was compared.", "The gap in r²SCAN is typically 20 to 30% too narrow, by our tests."], "values": {"formation_energy_eV_per_atom": -1.745, "energy_above_hull_meV_per_atom": 0, "cohesive_energy_eV_per_atom": 4.27, "band_gap_eV": 3.51, "gap_is_direct": true, "least_direct_gap_eV": 3.51, "density_g_per_cm3": 4.84, "volume_Å3_per_atom": 13.19, "magnetic_order": "none", "dimensions_of_bonding": 3, "is_polar": false, "nearest_neighbours_Å": {"H–O": 1.0, "P–O": 1.52, "Se–O": 1.69, "Cd–O": 2.17}, "neighbours": {"Cd1 and Cd3": "6 O at 2.17 to 2.50 Å", "Cd2": "6 O at 2.22 to 2.75 Å [1 more O at 3.11 Å]", "Cd4": "6 O (5 at 2.23 to 2.27 and 1 at 2.59 Å)", "H": "1 O at 1.00 Å, facing 1 O at 1.62 Å (O–H···O 165°)", "P1 and P2": "4 O at 1.52 to 1.58 Å", "Se": "3 O (1 at 1.69, 1 at 1.73 and 1 at 1.74 Å) [SeO₃ trigonal pyramid]", "O1 and O5": "1 P at 1.52 to 1.53 Å and 1 Cd at 2.17 to 2.31 Å (P–O–Cd 120 to 124°)", "O2": "1 H at 1.00 Å and 1 P at 1.58 Å", "O3, O8, O10 and O11": "1 P at 1.54 to 1.55 Å and 2 Cd at 2.22 to 2.34 Å", "O4": "1 Se at 1.69 Å and 2 Cd at 2.30 and 2.34 Å", "O6 and O7": "1 Se at 1.73 to 1.74 Å and 3 Cd at 2.27 to 2.59 Å", "O9": "1 P at 1.55 Å and 3 Cd (1 at 2.26, 1 at 2.28 and 1 at 2.75 Å)"}, "shortest_distances_of_other_pairs_Å": {"Cd–Cd": 3.42}, "lowest_mixture_of_other_formulas": [{"formula": "Cd5(PO4)3(OH)", "space_group": "P6_3", "share_of_atoms": 0.297, "formation_energy_eV_per_atom": -1.957, "structure_is_by_analogy": true}, {"formula": "CdSeO3", "space_group": "Pnma", "share_of_atoms": 0.27, "formation_energy_eV_per_atom": -1.119, "structure_is_from": "the Materials Project"}, {"formula": "Cd2P2O7", "space_group": "P-1", "share_of_atoms": 0.26, "formation_energy_eV_per_atom": -2.128, "structure_is_from": "the Materials Project"}, {"formula": "Cd2P2O7·2H2O", "space_group": "P-1", "share_of_atoms": 0.172, "formation_energy_eV_per_atom": -1.747, "structure_is_by_analogy": true}], "energy_above_that_mixture_meV_per_atom": -6}, "measured": ["Measured at an unlisted temperature: a = 14.147 Å, b = 6.815 Å, c = 10.246 Å and β = 103.12° (Ma et al., Journal of Solid State Chemistry, 2018; COD 1561120). The relaxed volume is 1.4% larger. In the measured cell, the relaxed fractional coordinates put every atom but H within 0.06 Å of its measured place, and every H within 0.27 Å. A measured place of H is often rough, above all where it was found with X-rays, which hardly see H and put it too near the atom that it is bonded to.", "Measured: volume 13.00 Å³/atom (293 K, diffraction)."], "structure": {"cell": {"a": 14.208, "b": 6.829, "c": 10.326, "beta": 103.1}, "sites": [["Cd", "2a", 0, 0, 0], ["Cd", "4e", 0.2455, 0.0184, 0.1699], ["Cd", "4e", 0.3221, 0.5113, 0.3201], ["Cd", "4e", 0.4264, 0.1559, 0.5609], ["H", "4e", 0.0461, 0.1, 0.6856], ["P", "4e", 0.1082, 0.6932, 0.267], ["P", "4e", 0.4351, 0.6616, 0.6255], ["Se", "4e", 0.1939, 0.1233, 0.4719], ["O", "4e", 0.0247, 0.7118, 0.3361], ["O", "4e", 0.097, 0.4994, 0.1805], ["O", "4e", 0.1078, 0.6374, 0.6674], ["O", "4e", 0.144, 0.1562, 0.9871], ["O", "4e", 0.2074, 0.6927, 0.3626], ["O", "4e", 0.2729, 0.1737, 0.3701], ["O", "4e", 0.2813, 0.1394, 0.6181], ["O", "4e", 0.3605, 0.7122, 0.7081], ["O", "4e", 0.3947, 0.0197, 0.0401], ["O", "4e", 0.4463, 0.6693, 0.0307], ["O", "4e", 0.4663, 0.1136, 0.7831]], "relaxed_in": "r²SCAN", "before_relaxation": {"source": "a measured one from the Crystallography Open Database", "space_group": "P2_1/c", "cell": {"a": 14.147, "b": 6.815, "c": 10.246, "beta": 103.12}, "sites": [["Cd", "2a", 0, 0, 0], ["Cd", "4e", 0.2452, 0.0154, 0.1696], ["Cd", "4e", 0.3213, 0.5106, 0.3209], ["Cd", "4e", 0.426, 0.1547, 0.5605], ["H", "4e", 0.0512, 0.0643, 0.6941], ["P", "4e", 0.1075, 0.6921, 0.2667], ["P", "4e", 0.4358, 0.6624, 0.6271], ["Se", "4e", 0.1934, 0.1223, 0.4711], ["O", "4e", 0.0252, 0.713, 0.338], ["O", "4e", 0.0959, 0.502, 0.1791], ["O", "4e", 0.1069, 0.6379, 0.6676], ["O", "4e", 0.1444, 0.1585, 0.9883], ["O", "4e", 0.2074, 0.6921, 0.3613], ["O", "4e", 0.2713, 0.1735, 0.3691], ["O", "4e", 0.281, 0.1322, 0.6167], ["O", "4e", 0.3618, 0.7118, 0.7102], ["O", "4e", 0.3939, 0.0198, 0.0411], ["O", "4e", 0.4463, 0.6698, 0.03], ["O", "4e", 0.4649, 0.1126, 0.7832]]}}, "notes_on_the_results": {"notes": ["DFT reaches this structure both by itself and after a learned potential has taken the relaxation's first steps. No distortion of lower symmetry was looked for, except any that an order of spins or orbitals brings, so the crystal may be unstable against one.", "Through its 6 O, each Cd shares edges with 2 to 4 Cd, 0 to 1 P and 0 to 1 Se, and corners with 0 to 3 Cd (Cd–O–Cd 105 to 128°), 1 to 4 P and 0 to 2 Se. Through its 4 O, P1 shares corners with 4 Cd. Through its 4 O, P2 shares an edge with 1 Cd, and corners with 7 Cd. Through its 3 O, Se shares edges with 2 Cd, and corners with 4 Cd.", "The formation energy is relative to hcp Cd, H₂ molecules, black P (measured enthalpies usually start from red P or else from white P, which lies higher), trigonal Se and O₂ molecules.", "The relaxed crystal is itself among the listed phases, and the Materials Project or the COD lists a sample in its space group.", "No moments survive from a start with parallel spins.", "The band gap is direct, at Γ."]}, "run_times": {"relaxation_and_ground_state": ["The learned potential PET-MAD, first guess at the structure, which DFT may not use (74 atoms): 25 s on 4 vCPUs (Intel Xeon).", "r²SCAN single point, 2 runs (74 atoms, 12 k-points, spin-polarised): 4 s each on one H100 GPU.", "r²SCAN single point (74 atoms, 50 k-points): 56 s on 16 vCPUs (Intel Xeon).", "r²SCAN relaxation, 2 runs (74 atoms): 73 s (9 k-points, 9 steps) and 77 s (12 k-points, 6 steps) on 4 vCPUs (Intel Xeon 6975P-C).", "r²SCAN single point with band energies (74 atoms, 12 k-points, bands at 48 k-points): 35 s on 16 vCPUs (AMD EPYC).", "r²SCAN single point with band energies (74 atoms, 12 k-points, bands at 12 k-points): 96 s on 4 vCPUs (Intel Xeon Platinum 8488C).", "Together these used 42 vCPU-minutes and 8 s of an H100."]}}